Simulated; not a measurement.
{"formula": "HgGa4As4S", "space_group": "R3m", "property": "lattice thermal conductivity", "of": {"temperature_K": 600}, "method": {"name": "the phonons' Boltzmann equation with three-phonon, four-phonon and isotope scattering, and wave-like tunnelling between branches, on forces from r²SCAN", "program": "The DFT code, phono3py 4.13 and FourPhonon 1.3, with our own scripts for the force constants", "known_error": "In our test of r²SCAN near 300 K on 44 crystals that are bonded in three dimensions, it lay typically 13% above single crystals' measured values and 50% above polycrystals', and one in ten was off by a factor of 2."}, "notes": ["The crystal is taken as perfectly ordered, and any mixing of its elements on one kind of site, as in a solid solution, would usually lower the conductivity, and greatly if their masses differ widely.", "The conductivity is a mean over directions, for the perfect lattice as it is at 0 K, whether or not that survives to this temperature.", "The force constants were fitted to the forces in 142 randomly displaced supercells, with Born charges found by perturbation theory with r²SCAN.", "The strongest bonds set the cubic forces' share, which says little of a loosely held atom.", "The carriers' medians are weighted by the heat that each mode carries, and that of the free path needn't be the product of the other two. These medians follow whichever modes still carry the heat, so more scattering can raise them.", "The carriers' speed along a direction is only its part that way, and the figures that name no direction are of the mean.", "Branches are counted from the lowest at each wavevector.", "The phonons' mesh has 867 wavevectors, and a listed mode's share of the heat is that of all its equivalent wavevectors together. The modes nearest Γ also stand for the longer waves that the mesh misses, so their shares, and those of the lowest frequencies, depend on the mesh. The four-phonon rates are sampled at random, so the lifetime and share of a mode that is scattered mostly that way can be far off.", "Tunnelling between branches is in the conductivity, and is left out of the shares of the heat and of the medians.", "The grains' walls are taken to scatter every phonon. The values by axis within one grain have the bulk crystal's tunnelling.", "Wavevectors q are in the reciprocal axes of the conventional cell.", "The values leave out spin–orbit coupling."], "caution": "The crystal's structure or ground state is in some doubt; see the notes after the results.", "structure": {"cell": {"a": 4.024, "c": 49.834}, "sites": [["Hg", "3a", 0, 0, 0], ["Ga", "3a", 0, 0, 0.1982], ["Ga", "3a", 0, 0, 0.4004], ["Ga", "3a", 0, 0, 0.5968], ["Ga", "3a", 0, 0, 0.7993], ["As", "3a", 0, 0, 0.0511], ["As", "3a", 0, 0, 0.2475], ["As", "3a", 0, 0, 0.4497], ["As", "3a", 0, 0, 0.8486], ["S", "3a", 0, 0, 0.6426]], "relaxed_in": "r²SCAN", "starting_structure": "a calculated one, made by putting other elements into a structure from the Materials Project or the Crystallography Open Database and relaxing it with the learned potential PET-OMat"}, "values": {"conductivity_W_per_m_K": 2.7, "conductivity_by_axis_W_per_m_K": {"a": 3.6, "b": 3.6, "c": 0.78}, "isotopically_pure_conductivity_W_per_m_K": 2.7, "conductivity_in_100_nm_grains_W_per_m_K": 2.3, "conductivity_by_axis_within_one_100_nm_grain_W_per_m_K": {"a": 3.2, "b": 3.2, "c": 0.64}, "frequency_below_which_heat_is_carried_in_100_nm_grains_cm-1": {"50%": 81, "90%": 151}, "percent_of_heat_by_the_lowest_three_branches_in_100_nm_grains": 9, "lattice_thermal_diffusivity_mm2_per_s": 1.5, "isochoric_heat_capacity_MJ_per_m3_K": 1.75, "heat_carriers": {"median_free_path_nm": 11, "median_speed_km_per_s": 2.1, "median_lifetime_ps": 5.5, "percent_of_heat_capacity_that_carries_half_the_heat": 4.6}, "heat_carriers_along_the_best_direction": {"median_speed_km_per_s": 1.7, "median_lifetime_ps": 5.4, "percent_of_heat_capacity_that_carries_half_the_heat": 3.1}, "heat_carriers_along_the_worst_direction": {"median_speed_km_per_s": 1.3, "median_lifetime_ps": 6.9, "percent_of_heat_capacity_that_carries_half_the_heat": 0.23}, "frequency_below_which_heat_is_carried_cm-1": {"50%": 80, "90%": 145}, "percent_of_heat_by_frequency_cm-1": {"0 to 20": 6, "20 to 40": 8, "40 to 60": 11, "60 to 80": 26, "80 to 100": 22, "100 to 120": 11, "120 to 140": 5, "140 to 160": 4, "160 to 180": 2, "180 to 200": 1, "over 200": 4}, "percent_of_heat_by_branch": {"1": 5, "2": 4, "3": 3, "4": 9, "5": 9, "6": 7, "7 to 30": 62}, "modes_that_carry_the_most_heat": [{"branch": 1, "at": "q = (1/17, 0, 0)", "equivalent_wavevectors": 6, "frequency_cm-1": 13, "speed_km_per_s": 2.5, "lifetime_ps": 70, "percent_of_heat": 3.4}, {"branch": 2, "at": "q = (1/17, 0, 0)", "equivalent_wavevectors": 6, "frequency_cm-1": 14, "speed_km_per_s": 2.2, "lifetime_ps": 42, "percent_of_heat": 1.6}, {"branch": 7, "at": "q = (1/17, 1/17, 1)", "equivalent_wavevectors": 12, "frequency_cm-1": 57, "speed_km_per_s": 3.8, "lifetime_ps": 7.9, "percent_of_heat": 1.5}, {"branch": 11, "at": "q = (1/17, 1/17, 1)", "equivalent_wavevectors": 12, "frequency_cm-1": 74, "speed_km_per_s": 3.2, "lifetime_ps": 8.8, "percent_of_heat": 1.0}, {"branch": 9, "at": "q = (2/17, 1/17, 1)", "equivalent_wavevectors": 12, "frequency_cm-1": 75, "speed_km_per_s": 3.4, "lifetime_ps": 7.8, "percent_of_heat": 1.0}, {"branch": 8, "at": "q = (2/17, 1/17, 0)", "equivalent_wavevectors": 12, "frequency_cm-1": 72, "speed_km_per_s": 3.2, "lifetime_ps": 8.2, "percent_of_heat": 1.0}, {"branch": 8, "at": "q = (0, 2/17, 1)", "equivalent_wavevectors": 6, "frequency_cm-1": 66, "speed_km_per_s": 4.4, "lifetime_ps": 8.2, "percent_of_heat": 0.9}, {"branch": 6, "at": "q = (2/17, 0, 0)", "equivalent_wavevectors": 6, "frequency_cm-1": 58, "speed_km_per_s": 4.2, "lifetime_ps": 8.8, "percent_of_heat": 0.9}], "heat_capacity_weighted_anharmonic_linewidth_percent_of_frequency": 3.7, "that_linewidth_without_four_phonon_scattering_percent": 2.2, "cubic_forces_at_classical_thermal_displacements_percent_of_harmonic": 25, "four_phonon_percent_of_heat_carrying_phonons_scattering": 26, "tunnelling_percent_of_conductivity": 6}, "ground_state": {"method": "r²SCAN", "program": "dft", "energy_above_hull_meV_per_atom": 13, "magnetic_order": "none"}, "notes_on_the_results": {"notes": ["The conductivity would be 48% higher without four-phonon scattering, and 3% lower in the relaxation-time approximation.", "Our own correction for the longest sound waves, which phono3py's mesh samples poorly, gives 4% of the conductivity.", "Tunnelling isn't calculated again for the mean values without four-phonon scattering, with one isotope of each element and in grains, but is held at 0.16 W/(m K).", "By the fitted force constants, the lowest optical mode at Γ is 26 cm⁻¹, moving the atoms mostly perpendicular to c, with 68% of its kinetic energy on Hg, 15% on As and 14% on Ga; and the lowest mode of the waves that double the cell, at q = (0, 0, 3/2), is 19 cm⁻¹, moving the atoms mostly perpendicular to c, with 78% of its kinetic energy on Hg. Under 40 cm⁻¹ the fit can be off by tens of cm⁻¹, and can hide a weak instability.", "A separate calculation of its harmonic spectrum, by frozen waves, found no imaginary mode at its own wavevectors.", "The remaining notes are on the crystal's structure and ground state.", "Without spin–orbit coupling, a narrow gap in r²SCAN of a compound of Sb, Te, Hg or Tl can be too wide as well as too narrow."]}, "run_times": {"this_property": ["Drawing of randomly displaced supercells: 2 s on 4 vCPUs (AMD EPYC).", "r²SCAN single point, 146 runs: from 10 s (30 atoms, 8 k-points) to 2.8 min (30 atoms, 32 k-points) on 4 vCPUs, summing to 87 min.", "r²SCAN DFPT permittivity and Born charges with their ground state (10 atoms, 196 k-points, further k-points of its own for the field's response): 4.5 min on 4 vCPUs (Intel Xeon 6975P-C).", "phono3py and FourPhonon, phonon Boltzmann transport with three-phonon scattering and randomly sampled four-phonon processes, after a fit of force constants to given forces (10 atoms, 867 three-phonon q-points): 2.9 min on 16 vCPUs (Intel Xeon).", "Together these used 6.9 vCPU-hours."]}}